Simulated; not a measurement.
{"formula": "YMn3Ge2", "space_group": "C2/m", "property": "plasma frequency and Fermi velocity", "method": {"name": "r²SCAN", "program": "The DFT code and BoltzTraP2 26.3.1", "known_error": "In our tests on 28 metals, its plasma frequencies missed the measured ones by 13% in the median and were mostly too high, most of all in the magnets Fe and FeSn, at 1.7 and 2.6 times the measured."}, "notes": ["BoltzTraP2 interpolated the bands from 1161 irreducible k-points. The sums over the Fermi surface are at 300 K, without spin–orbit coupling. The plasma frequency is Drude's, unscreened. All electrons are taken to have one mean free path λ, which isn't calculated. Correlations that make electrons heavier are left out.", "These are the figures of the magnetic order that is given, and can change much with that order.", "The remaining notes are on the crystal's structure and ground state.", "A non-collinear magnetic order, of which none was calculated, may be lower.", "r²SCAN can give a metal moments that are too large, or that the real one lacks, and can choose the wrong order.", "r²SCAN's large moments on Mn made several metals' volumes over 5% too large in our tests."], "values": {"plasma_frequency_eV": 1.27, "rms_fermi_velocity_1e5_m_per_s": 1.19, "resistivity_times_mean_free_path_1e-16_ohm_m2": 41.3, "lowest_plasma_frequency_eV": 0.82, "highest_plasma_frequency_eV": 1.79, "resistivity_times_mean_free_path_along_best_axis_1e-16_ohm_m2": 22.0, "resistivity_times_mean_free_path_along_worst_axis_1e-16_ohm_m2": 88.8}, "structure": {"cell": {"a": 15.073, "b": 4.043, "c": 7.644, "beta": 116.05}, "sites": [["Y", "4i", 0.1462, 0, 0.0604], ["Mn", "4i", 0.0496, 0, 0.3887], ["Mn", "4i", 0.3076, 0, 0.5404], ["Mn", "4i", 0.4101, 0, 0.3425], ["Ge", "4i", 0.2016, 0, 0.7273], ["Ge", "4i", 0.4812, 0, 0.8249]], "relaxed_in": "r²SCAN", "starting_structure": "a calculated one from the Alexandria database"}, "ground_state": {"method": "r²SCAN", "program": "dft", "energy_above_hull_meV_per_atom": 25, "magnetic_order": "antiferromagnetic"}, "notes_on_the_results": {"notes": ["The plasma frequency is 1.79 eV along b, 0.99 at 7° from the normal to the ab plane and 0.82 at 7° from a, with a root mean square of 1.27. On their own k-mesh, these sums have 0.76 states per eV and atom at the Fermi level.", "The resistivity times λ is 22.0 × 10⁻¹⁶ Ω m² along b, 62.5 at 11° from the normal to the ab plane and 88.8 at 11° from a, with a harmonic mean of 41.3."]}, "run_times": {"this_property": ["r²SCAN single point with band energies, 11 runs (24 atoms, 240 k-points, spin-polarised): from 2.3 min (bands at 290 k-points) to 5.8 min (bands at 320 k-points) on 16 vCPUs (Intel Xeon), summing to 38 min.", "BoltzTraP2, band interpolation and Boltzmann transport, 4 runs (24 atoms, 24 bands): from 4 s (64 irreducible k-points) to 9 s (1,161 irreducible k-points) on 4 vCPUs (Intel Xeon), summing to 22 s.", "Together these used 10 vCPU-hours."]}}